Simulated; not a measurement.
{"formula": "Sc4Pd5Cu", "space_group": "P4/mmm", "property": "orbital make-up of the electronic states", "method": {"name": "r²SCAN, with Löwdin's projections of the states", "program": "our DFT code", "known_error": "In our tests on 61 crystals, our DFT code and VASP agreed within 0.05 eV on a centre and 1 point on a share nine times in ten, but another choice of orbitals often changes a share by 10 to 60% of itself, and typically moves a centre by 0.1 eV, or by 0.3 for an early metal's d and 0.7 for a metal's p."}, "notes": ["Our DFT code projects the states on free atoms' orbitals, made orthogonal by Löwdin's method, and our own script averages over energy, so counts and shares are approximate.", "A shell's centre is the mean energy of the middle 80% of its filled states, over all its element's atoms, and its marks are the means around their 10% and 90% points. Its count includes its share of the bonds, so a formally empty shell has one too.", "Energies are from the Fermi level, and states are counted down to −12 eV, or −17 for Sc 3d. A shell may have gaps between its marks, so its centre is a mean and needn't be a level. Weight in a distant band can pull a mark far out, and the centre too.", "Densities of states are of both spins, and are converged to about 5%, except beside narrow peaks and in dips. Those at the Fermi level are averaged over about 0.1 eV, so beside a steep edge they take in its tail.", "The rest of the states lies in shells that aren't named, such as most elements' outer s, or in no orbital, as between the atoms. Most metals' empty p shells aren't projected on, so their neighbours' counts and shares take in part of that weight.", "The d shell of Sc is wide enough to take in part of the neighbours' states, so its weight in the filled states and at the Fermi level can be too high."], "structure": {"cell": {"a": 3.295, "c": 15.532}, "sites": [["Sc", "2g", 0, 0, 0.1064], ["Sc", "2g", 0, 0, 0.3186], ["Pd", "1c", 0.5, 0.5, 0], ["Pd", "2h", 0.5, 0.5, 0.2112], ["Pd", "2h", 0.5, 0.5, 0.4123], ["Cu", "1b", 0, 0, 0.5]], "relaxed_in": "r²SCAN", "starting_structure": "a calculated one from the Alexandria database"}, "values": {"filled_shells": {"Sc 3d": {"electrons_per_atom": 1.7, "centre_eV": -2.48, "lower_mark_eV": -4.6, "upper_mark_eV": -0.3}, "Pd 4d": {"electrons_per_atom": 9.3, "centre_eV": -3.58, "lower_mark_eV": -4.6, "upper_mark_eV": -2.1}, "Cu 3d": {"electrons_per_atom": 9.8, "centre_eV": -2.39, "lower_mark_eV": -4.0, "upper_mark_eV": -1.5}}, "states_at_the_fermi_level_per_eV_per_atom": 0.56, "mean_states_per_eV_per_atom_in_ranges_from_the_fermi_level": {"−1.5 to 0 eV": 0.49, "−0.3 to 0 eV": 0.58, "0 to 0.3 eV": 0.55, "0 to 1.5 eV": 0.84}, "shares_at_the_fermi_level_percent": {"Sc 3d": 46, "Pd 4d": 18, "Cu 3d": 1, "the rest": 34}, "states_at_the_fermi_level_per_eV_per_atom_of_its_element": {"Sc 3d": 0.65, "Pd 4d": 0.21, "Cu 3d": 0.076}}, "ground_state": {"method": "r²SCAN", "program": "our DFT code", "energy_above_hull_meV_per_atom": 37, "magnetic_order": "none"}, "notes_on_the_results": {"notes": ["Within 1.5 eV of the Fermi level the density of states, per eV and atom and averaged over about 0.1 eV, is highest (1.20) at +1.10 eV. Within 1.5 eV of the Fermi level it is lowest (0.26) at −0.85 eV."]}, "run_times": {"this_property": ["Our DFT code, r²SCAN single point with density of states (10 atoms, 363 k-points, 2,000-point k-mesh for the density of states): 19 s on 16 vCPUs (AMD EPYC)."]}}